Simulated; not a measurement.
{"pair": "Br–Au", "atomic_numbers": [35, 79], "series": ["Short-range repulsion between Br and another atom", "Short-range repulsion between Au and another atom"], "about": "The energy of two neutral atoms as they're pushed together, over that of the separate atoms in the same method. It sets how an ion scatters and slows in plasma etching, sputtering and implantation. Each value is that of the lowest electronic state found with the nuclei at rest. A real collision can be too fast to stay in that state, and can eject electrons, and in a solid the neighbours change the last few eV.", "method": "All-electron calculations in PySCF, spin-unrestricted, with scalar relativity (spin-free X2C), Gaussian nuclei, density fitting and no spin–orbit coupling. The basis is Dyall's uncontracted all-electron triple-zeta one, to which we added even-tempered diffuse functions, and d and f functions in its gaps. It has no counterpoise correction. Of the functionals, r²SCAN is the main one, and only ωB97M-V has a term for dispersion.", "search": "At each distance r²SCAN searched the spins and the numbers of filled σ, π, δ and φ orbitals, in the like double-zeta basis, with real orbitals and the symmetry C2v. It moved one electron at a time, tried the neighbouring distances' configurations and orbitals, and tried opposite spins on the two atoms. The other methods ranked up to twelve of its configurations within 2 eV of its lowest, in that basis. Its own lowest few and each of theirs were then run in the triple-zeta basis, where each method gives its lowest. They all start from r²SCAN's orbitals, so they can miss a state that it puts higher or lacks, as where Hartree–Fock would part the two spins further, or slide into another of the same symmetry. No solution's stability was tested, so one may be a saddle point, and too high. For each free atom, up to eight within 2 eV were run in every method. A d-block atom was also run from every high-spin filling of its s and d orbitals, and of their hybrids. Under about 100 eV, Hartree–Fock then made a like search of its own for the pair, and gives the lower of its two results. MP2 and CCSD(T) weren't run on that search's states.", "correlated_methods": "CCSD(T) is unrestricted MP2 in the triple-zeta basis, plus the difference between CCSD(T) and MP2 in the double-zeta one, without its highest empty orbitals. For the pair it's the lowest over the configurations that are lowest in r²SCAN, ωB97M-V or MP2. A run with an amplitude over 0.6 has broken down, and isn't counted, for the pair or for an atom. CCSD(T) also needs the same Hartree–Fock determinant in both bases. So under 100 eV it isn't given where a jump in the difference between their MP2 correlation energies suggests otherwise, as at about 0.2% of points. MP2 and CCSD(T) correlate the outer 18 of the 114 electrons, and are given only at distances where a gap still lies between those and the rest. In MP2 tests of four heavy pairs that freeze shallow shells, that raised the repulsion by up to 4% at 20 to 110 eV, and by up to 16% at a few eV.", "formulas": "ZBL, Kr–C and Molière aren't calculations of this pair. They're the general screened Coulomb formulas that simulators of sputtering and implantation use, with the last two on Firsov's screening length, as in SDTrimSP's manual (Mutzke et al., report IPP 2019-02).", "numerical_checks": "A sample of 89 pairs was searched again, about twice as widely. Atoms with open d shells are the hardest to search, and there is one such atom in 39 of those pairs, and two in 14. Of the sample's 1845 distances, the second search was over 0.05 eV lower at 5 (at worst by 0.08 eV, for Mg–La at 2.2 Å, or 4% of its energy of 2.11 eV), and the first at 4 (at worst by 0.12 eV, for Br–Zr at 2 Å, or 7.1% of its energy of -1.67 eV). At 24 test geometries of 12 pairs, a much finer grid, exact integrals on the same density, and dropping fewer nearly dependent functions each moved r²SCAN's repulsion by at most 0.004 eV, and at most 0.7%.", "lab_check": "This sort of pair hasn't been checked against measurements, which we have only for pairs of noble gases. Pairs of noble gases missed our check against 26 curves of 14 pairs, which were fitted to the scattering of fast beams between 1954 and 1974, and mostly come from one review (Leonas, Sov. Phys. Usp. 15, 266 (1973)). At the middles of those curves, from 0.4 to 78 eV, r²SCAN's closest approach is off by a mean 5.4% (the mark was 5%, the signed mean is +3.7% and the worst 13%), CCSD(T)'s by 5.4% and the ZBL formula's by 9.7%. In its changes between pairs, of a mean 0.61 Å, r²SCAN is off by 21% (the mark was a third), with the right sign in 219 of the 222 over 0.1 Å.", "doubts": ["Some of these results are doubtful; see the notes after them."], "free_atoms_in_r²SCAN": {"Br": {"spin": 1, "highest_filled_level_eV": -7.75}, "Au": {"spin": 1, "highest_filled_level_eV": -6.33}}, "energies_eV": [{"distance_Å": 0.35, "r²SCAN": 9449.4, "LDA": 9427.6, "PBE0": 9443.9, "ωB97M-V": 9448.9, "Hartree–Fock": 9457.7, "ZBL": 10314.0, "Kr–C": 9278.2, "Molière": 10589.9}, {"distance_Å": 0.4, "r²SCAN": 6513.0, "LDA": 6494.9, "PBE0": 6509.0, "ωB97M-V": 6513.1, "Hartree–Fock": 6521.3, "ZBL": 7096.8, "Kr–C": 6323.7, "Molière": 7550.4}, {"distance_Å": 0.45, "r²SCAN": 4595.0, "LDA": 4579.1, "PBE0": 4591.7, "ωB97M-V": 4594.9, "Hartree–Fock": 4603.1, "ZBL": 5021.7, "Kr–C": 4427.1, "Molière": 5496.6}, {"distance_Å": 0.5, "r²SCAN": 3268.8, "LDA": 3255.8, "PBE0": 3266.1, "ωB97M-V": 3268.8, "Hartree–Fock": 3274.4, "MP2": 3270.4, "CCSD(T)": 3271.3, "ZBL": 3634.6, "Kr–C": 3168.8, "Molière": 4063.3}, {"distance_Å": 0.6, "r²SCAN": 1731.7, "LDA": 1722.9, "PBE0": 1730.3, "ωB97M-V": 1731.9, "Hartree–Fock": 1734.7, "MP2": 1731.8, "CCSD(T)": 1732.2, "ZBL": 2006.9, "Kr–C": 1711.4, "Molière": 2294.1}, {"distance_Å": 0.7, "r²SCAN": 994.0, "LDA": 987.2, "PBE0": 993.4, "ωB97M-V": 994.7, "Hartree–Fock": 997.5, "MP2": 994.9, "CCSD(T)": 995.3, "ZBL": 1168.2, "Kr–C": 974.7, "Molière": 1335.2}, {"distance_Å": 0.8, "r²SCAN": 599.6, "LDA": 593.9, "PBE0": 599.4, "ωB97M-V": 600.5, "Hartree–Fock": 604.8, "MP2": 600.5, "CCSD(T)": 601.6, "ZBL": 707.2, "Kr–C": 576.7, "Molière": 793.9}, {"distance_Å": 0.9, "r²SCAN": 367.1, "LDA": 362.5, "PBE0": 367.1, "ωB97M-V": 368.0, "Hartree–Fock": 371.8, "MP2": 368.0, "CCSD(T)": 369.0, "ZBL": 441.7, "Kr–C": 350.8, "Molière": 479.6}, {"distance_Å": 1.0, "r²SCAN": 225.8, "LDA": 222.2, "PBE0": 225.9, "ωB97M-V": 226.6, "Hartree–Fock": 229.8, "MP2": 226.2, "CCSD(T)": 227.2, "ZBL": 283.2, "Kr–C": 217.7, "Molière": 293.4}, {"distance_Å": 1.1, "r²SCAN": 140.0, "LDA": 137.1, "PBE0": 140.2, "ωB97M-V": 140.8, "Hartree–Fock": 143.6, "MP2": 140.0, "CCSD(T)": 141.0, "ZBL": 185.8, "Kr–C": 137.2, "Molière": 181.3}, {"distance_Å": 1.2, "r²SCAN": 87.45, "LDA": 85.02, "PBE0": 87.7, "ωB97M-V": 88.2, "Hartree–Fock": 90.76, "MP2": 87.24, "CCSD(T)": 88.22, "ZBL": 124.4, "Kr–C": 87.42, "Molière": 113.0}, {"distance_Å": 1.3, "r²SCAN": 54.63, "LDA": 52.54, "PBE0": 54.91, "ωB97M-V": 55.35, "Hartree–Fock": 57.79, "MP2": 54.33, "CCSD(T)": 55.27, "ZBL": 84.89, "Kr–C": 56.23, "Molière": 70.87}, {"distance_Å": 1.4, "r²SCAN": 33.72, "LDA": 31.9, "PBE0": 34.01, "ωB97M-V": 34.4, "Hartree–Fock": 36.74, "MP2": 33.43, "CCSD(T)": 34.3, "ZBL": 58.9, "Kr–C": 36.43, "Molière": 44.73}, {"distance_Å": 1.5, "r²SCAN": 20.2, "LDA": 18.61, "PBE0": 20.5, "ωB97M-V": 20.85, "Hartree–Fock": 23.07, "MP2": 19.97, "CCSD(T)": 20.75, "ZBL": 41.51, "Kr–C": 23.74, "Molière": 28.38}, {"distance_Å": 1.6, "r²SCAN": 11.42, "LDA": 10.01, "PBE0": 11.71, "ωB97M-V": 12.01, "Hartree–Fock": 14.1, "MP2": 11.25, "CCSD(T)": 11.93, "ZBL": 29.66, "Kr–C": 15.55, "Molière": 18.08}, {"distance_Å": 1.8, "r²SCAN": 2.075, "LDA": 0.984, "PBE0": 2.35, "ωB97M-V": 2.56, "Hartree–Fock": 4.346, "MP2": 2.04, "CCSD(T)": 2.512, "ZBL": 15.69, "Kr–C": 6.751, "Molière": 7.427}, {"distance_Å": 2.0, "r²SCAN": -1.586, "LDA": -2.461, "PBE0": -1.349, "ωB97M-V": -1.229, "Hartree–Fock": 0.276, "MP2": -1.529, "CCSD(T)": -1.238, "ZBL": 8.633, "Kr–C": 2.97, "Molière": 3.088}, {"distance_Å": 2.2, "r²SCAN": -2.748, "LDA": -3.475, "PBE0": -2.555, "ωB97M-V": -2.503, "Hartree–Fock": -1.234, "MP2": -2.62, "CCSD(T)": -2.475, "ZBL": 4.892, "Kr–C": 1.32, "Molière": 1.297}], "closest_approach": {"about": "The turning point of a head-on collision with that energy in the centre-of-mass frame, by interpolating each method's energies.", "values": [{"energy_eV": 1, "distance_Å": {"r²SCAN": 1.842, "LDA": 1.799, "PBE0": 1.853, "ωB97M-V": 1.861, "Hartree–Fock": 1.947, "MP2": 1.841, "CCSD(T)": 1.859, "ZBL": 2.798, "Kr–C": 2.269, "Molière": 2.26}, "formulas'_errors_in_%_of_r²SCAN's_distance": {"ZBL": 51.9, "Kr–C": 23.2, "Molière": 22.7}, "of_the_methods_but_Hartree–Fock": {"spread_in_%_of_r²SCAN's_distance": 3.3, "against_ZBL": "all stop the atoms closer together"}}, {"energy_eV": 3, "distance_Å": {"r²SCAN": 1.769, "LDA": 1.735, "PBE0": 1.778, "ωB97M-V": 1.785, "Hartree–Fock": 1.848, "MP2": 1.767, "CCSD(T)": 1.783, "ZBL": 2.379, "Kr–C": 1.998, "Molière": 2.007}, "formulas'_errors_in_%_of_r²SCAN's_distance": {"ZBL": 34.5, "Kr–C": 12.9, "Molière": 13.4}, "of_the_methods_but_Hartree–Fock": {"spread_in_%_of_r²SCAN's_distance": 2.8, "against_ZBL": "all stop the atoms closer together"}}, {"energy_eV": 10, "distance_Å": {"r²SCAN": 1.621, "LDA": 1.6, "PBE0": 1.626, "ωB97M-V": 1.63, "Hartree–Fock": 1.664, "MP2": 1.619, "CCSD(T)": 1.629, "ZBL": 1.95, "Kr–C": 1.705, "Molière": 1.733}, "formulas'_errors_in_%_of_r²SCAN's_distance": {"ZBL": 20.3, "Kr–C": 5.2, "Molière": 6.9}, "of_the_methods_but_Hartree–Fock": {"spread_in_%_of_r²SCAN's_distance": 1.8, "against_ZBL": "all stop the atoms closer together"}}, {"energy_eV": 30, "distance_Å": {"r²SCAN": 1.424, "LDA": 1.412, "PBE0": 1.425, "ωB97M-V": 1.428, "Hartree–Fock": 1.444, "MP2": 1.422, "CCSD(T)": 1.427, "ZBL": 1.597, "Kr–C": 1.445, "Molière": 1.488}, "formulas'_errors_in_%_of_r²SCAN's_distance": {"ZBL": 12.2, "Kr–C": 1.5, "Molière": 4.5}, "of_the_methods_but_Hartree–Fock": {"spread_in_%_of_r²SCAN's_distance": 1.1, "against_ZBL": "all stop the atoms closer together"}}, {"energy_eV": 100, "distance_Å": {"r²SCAN": 1.171, "LDA": 1.166, "PBE0": 1.172, "ωB97M-V": 1.173, "Hartree–Fock": 1.179, "MP2": 1.171, "CCSD(T)": 1.173, "ZBL": 1.257, "Kr–C": 1.17, "Molière": 1.226}, "formulas'_errors_in_%_of_r²SCAN's_distance": {"ZBL": 7.3, "Kr–C": -0.1, "Molière": 4.7}, "of_the_methods_but_Hartree–Fock": {"spread_in_%_of_r²SCAN's_distance": 0.6, "against_ZBL": "all stop the atoms closer together"}}, {"energy_eV": 300, "distance_Å": {"r²SCAN": 0.941, "LDA": 0.939, "PBE0": 0.941, "ωB97M-V": 0.942, "Hartree–Fock": 0.944, "MP2": 0.942, "CCSD(T)": 0.943, "ZBL": 0.987, "Kr–C": 0.932, "Molière": 0.995}, "formulas'_errors_in_%_of_r²SCAN's_distance": {"ZBL": 4.8, "Kr–C": -1.0, "Molière": 5.7}, "of_the_methods_but_Hartree–Fock": {"spread_in_%_of_r²SCAN's_distance": 0.4, "against_ZBL": "all stop the atoms closer together"}}, {"energy_eV": 1000, "distance_Å": {"r²SCAN": 0.699, "LDA": 0.698, "PBE0": 0.699, "ωB97M-V": 0.699, "Hartree–Fock": 0.7, "MP2": 0.699, "CCSD(T)": 0.699, "ZBL": 0.73, "Kr–C": 0.695, "Molière": 0.755}, "formulas'_errors_in_%_of_r²SCAN's_distance": {"ZBL": 4.5, "Kr–C": -0.5, "Molière": 8.1}, "of_the_methods_but_Hartree–Fock": {"spread_in_%_of_r²SCAN's_distance": 0.2, "against_ZBL": "all stop the atoms closer together"}}, {"energy_eV": 3000, "distance_Å": {"r²SCAN": 0.513, "LDA": 0.512, "PBE0": 0.513, "ωB97M-V": 0.513, "Hartree–Fock": 0.513, "MP2": 0.513, "CCSD(T)": 0.513, "ZBL": 0.531, "Kr–C": 0.508, "Molière": 0.552}, "formulas'_errors_in_%_of_r²SCAN's_distance": {"ZBL": 3.6, "Kr–C": -0.9, "Molière": 7.7}, "of_the_methods_but_Hartree–Fock": {"spread_in_%_of_r²SCAN's_distance": 0.1, "against_ZBL": "all stop the atoms closer together"}}]}, "momentum_transfer_cross_section": {"about": "The classical scattering integral of 1 − cos θ over the impact area, at that energy in the centre-of-mass frame, by our own quadrature. A calculated curve counts only where it's positive, so the pair's attraction is left out. The nuclear stopping is the energy that the moving atom loses to one at rest, integrated over the impact area, and so is that area times half its loss in a head-on collision. It's for the elements' mean masses, and leaves out electronic stopping.", "values": [{"energy_eV": 100, "area_Å²": {"r²SCAN": 4.91, "LDA": 4.86, "PBE0": 4.92, "ωB97M-V": 4.93, "Hartree–Fock": 4.98, "MP2": 4.9, "CCSD(T)": 4.93, "ZBL": 5.71, "Kr–C": 4.88, "Molière": 5.29}, "formulas'_errors_in_%_of_r²SCAN's_area": {"ZBL": 16.3, "Kr–C": -0.6, "Molière": 7.8}, "nuclear_stopping": {"Br on Au": {"energy_in_the_laboratory_eV": 141, "eV_Å²": {"r²SCAN": 284.0, "ZBL": 330.0}}, "Au on Br": {"energy_in_the_laboratory_eV": 347, "eV_Å²": {"r²SCAN": 699.0, "ZBL": 813.0}}}}, {"energy_eV": 300, "area_Å²": {"r²SCAN": 3.25, "LDA": 3.23, "PBE0": 3.25, "ωB97M-V": 3.25, "Hartree–Fock": 3.27, "MP2": 3.25, "CCSD(T)": 3.25, "ZBL": 3.59, "Kr–C": 3.18, "Molière": 3.58}, "formulas'_errors_in_%_of_r²SCAN's_area": {"ZBL": 10.6, "Kr–C": -1.9, "Molière": 10.2}, "nuclear_stopping": {"Br on Au": {"energy_in_the_laboratory_eV": 422, "eV_Å²": {"r²SCAN": 562.0, "ZBL": 622.0}}, "Au on Br": {"energy_in_the_laboratory_eV": 1040, "eV_Å²": {"r²SCAN": 1390.0, "ZBL": 1530.0}}}}, {"energy_eV": 1000, "area_Å²": {"r²SCAN": 1.87, "LDA": 1.86, "PBE0": 1.87, "ωB97M-V": 1.87, "Hartree–Fock": 1.88, "MP2": 1.87, "CCSD(T)": 1.87, "ZBL": 2.03, "Kr–C": 1.83, "Molière": 2.14}, "formulas'_errors_in_%_of_r²SCAN's_area": {"ZBL": 8.3, "Kr–C": -2.0, "Molière": 14.4}, "nuclear_stopping": {"Br on Au": {"energy_in_the_laboratory_eV": 1406, "eV_Å²": {"r²SCAN": 1080.0, "ZBL": 1170.0}}, "Au on Br": {"energy_in_the_laboratory_eV": 3465, "eV_Å²": {"r²SCAN": 2660.0, "ZBL": 2880.0}}}}, {"energy_eV": 3000, "area_Å²": {"r²SCAN": 1.03, "LDA": 1.03, "PBE0": 1.03, "ωB97M-V": 1.03, "Hartree–Fock": 1.03, "MP2": 1.03, "CCSD(T)": 1.03, "ZBL": 1.11, "Kr–C": 1.02, "Molière": 1.21}, "formulas'_errors_in_%_of_r²SCAN's_area": {"ZBL": 8.3, "Kr–C": -1.1, "Molière": 17.4}, "nuclear_stopping": {"Br on Au": {"energy_in_the_laboratory_eV": 4217, "eV_Å²": {"r²SCAN": 1780.0, "ZBL": 1930.0}}, "Au on Br": {"energy_in_the_laboratory_eV": 10395, "eV_Å²": {"r²SCAN": 4390.0, "ZBL": 4760.0}}}}]}, "electronic_states": {"about": "In r²SCAN. The screening is the energy as a share of the bare nuclei's repulsion. The spin is the excess of electrons with one spin over those with the other, or 2S. Where S² is well over S(S + 1), the determinant mixes several spin states, and its spin needn't be the true ground state's. Other methods' spins are given where their lowest configuration's differs. A dipole is positive if the second atom's end is. The next configuration's energy is over the lowest's, and is given only where one that was run lies within 1 eV. It has to differ in its numbers of σ, π, δ or φ electrons, or of doubly filled orbitals.", "values": [{"distance_Å": 0.35, "screening": 0.0831, "electrons": "40 σ, 48 π, 20 δ, 6 φ", "spin": 0, "S²": 1.0, "highest_filled_level_eV": -4.39, "dipole_D": -3.62, "spin_in_other_methods": {"LDA": 2, "PBE0": 2, "ωB97M-V": 2, "Hartree–Fock": 2}, "next_configuration_eV": 0.38, "starts_tried": 31}, {"distance_Å": 0.4, "screening": 0.0654, "electrons": "41 σ, 48 π, 20 δ, 5 φ", "spin": 2, "S²": 2.0, "highest_filled_level_eV": -4.31, "dipole_D": -3.89, "next_configuration_eV": 0.66, "starts_tried": 22}, {"distance_Å": 0.45, "screening": 0.0519, "electrons": "42 σ, 48 π, 20 δ, 4 φ", "spin": 0, "S²": 0.0, "highest_filled_level_eV": -3.74, "dipole_D": -1.47, "next_configuration_eV": 0.38, "starts_tried": 16}, {"distance_Å": 0.5, "screening": 0.041, "electrons": "42 σ, 48 π, 20 δ, 4 φ", "spin": 0, "S²": 0.0, "highest_filled_level_eV": -3.54, "dipole_D": 2.32, "starts_tried": 12}, {"distance_Å": 0.6, "screening": 0.0261, "electrons": "42 σ, 48 π, 20 δ, 4 φ", "spin": 0, "S²": 0.41, "highest_filled_level_eV": -3.06, "dipole_D": 3.32, "spin_in_other_methods": {"Hartree–Fock": 2}, "next_configuration_eV": 0.31, "starts_tried": 12}, {"distance_Å": 0.7, "screening": 0.0175, "electrons": "42 σ, 48 π, 20 δ, 4 φ", "spin": 0, "S²": 0.42, "highest_filled_level_eV": -3.17, "dipole_D": 1.67, "next_configuration_eV": 0.47, "starts_tried": 12}, {"distance_Å": 0.8, "screening": 0.012, "electrons": "42 σ, 48 π, 20 δ, 4 φ", "spin": 0, "S²": 0.0, "highest_filled_level_eV": -3.51, "dipole_D": -0.18, "starts_tried": 6}, {"distance_Å": 0.9, "screening": 0.0083, "electrons": "42 σ, 48 π, 20 δ, 4 φ", "spin": 0, "S²": 0.0, "highest_filled_level_eV": -5.31, "dipole_D": -1.12, "starts_tried": 5}, {"distance_Å": 1.0, "screening": 0.00567, "electrons": "42 σ, 48 π, 20 δ, 4 φ", "spin": 0, "S²": 0.0, "highest_filled_level_eV": -6.87, "dipole_D": -0.4, "starts_tried": 5}, {"distance_Å": 1.1, "screening": 0.00387, "electrons": "42 σ, 48 π, 20 δ, 4 φ", "spin": 0, "S²": 0.0, "highest_filled_level_eV": -6.55, "dipole_D": 0.37, "starts_tried": 5}, {"distance_Å": 1.2, "screening": 0.00264, "electrons": "42 σ, 48 π, 20 δ, 4 φ", "spin": 0, "S²": 0.0, "highest_filled_level_eV": -6.32, "dipole_D": 0.94, "starts_tried": 5}, {"distance_Å": 1.3, "screening": 0.00178, "electrons": "42 σ, 48 π, 20 δ, 4 φ", "spin": 0, "S²": 0.0, "highest_filled_level_eV": -6.17, "dipole_D": 1.32, "starts_tried": 5}, {"distance_Å": 1.4, "screening": 0.00119, "electrons": "42 σ, 48 π, 20 δ, 4 φ", "spin": 0, "S²": 0.0, "highest_filled_level_eV": -6.09, "dipole_D": 1.56, "starts_tried": 6}, {"distance_Å": 1.5, "screening": 0.000761, "electrons": "42 σ, 48 π, 20 δ, 4 φ", "spin": 0, "S²": 0.0, "highest_filled_level_eV": -6.09, "dipole_D": 1.73, "starts_tried": 7}, {"distance_Å": 1.6, "screening": 0.000459, "electrons": "42 σ, 48 π, 20 δ, 4 φ", "spin": 0, "S²": 0.0, "highest_filled_level_eV": -6.13, "dipole_D": 1.87, "starts_tried": 7}, {"distance_Å": 1.8, "screening": 9.38e-05, "electrons": "42 σ, 48 π, 20 δ, 4 φ", "spin": 0, "S²": 0.0, "highest_filled_level_eV": -6.3, "dipole_D": 2.1, "starts_tried": 7}, {"distance_Å": 2.0, "screening": -7.96e-05, "electrons": "42 σ, 48 π, 20 δ, 4 φ", "spin": 0, "S²": 0.0, "highest_filled_level_eV": -6.49, "dipole_D": 2.37, "starts_tried": 8}, {"distance_Å": 2.2, "screening": -0.000152, "electrons": "42 σ, 48 π, 20 δ, 4 φ", "spin": 0, "S²": 0.0, "highest_filled_level_eV": -6.66, "dipole_D": 2.71, "starts_tried": 12}]}, "convergence_with_the_basis": [{"distance_Å": 0.5, "r²SCAN_eV": {"double_zeta": 3297.3, "triple_zeta": 3268.8, "quadruple_zeta": 3264.8}, "triple_over_quadruple_in_%": 0.1}, {"distance_Å": 0.9, "r²SCAN_eV": {"double_zeta": 370.7, "triple_zeta": 367.1, "quadruple_zeta": 365.2}, "triple_over_quadruple_in_%": 0.5}, {"distance_Å": 1.4, "r²SCAN_eV": {"double_zeta": 34.42, "triple_zeta": 33.72, "quadruple_zeta": 33.55}, "triple_over_quadruple_in_%": 0.5}, {"distance_Å": 1.8, "r²SCAN_eV": {"double_zeta": 2.212, "triple_zeta": 2.075, "quadruple_zeta": 2.041}, "triple_over_quadruple_in_%": 1.7}], "against_VASP": {"about": "How close VASP's PAW files can come. These are other runs than those above: r²SCAN without spin and with Fermi smearing of 0.3 eV, for the pair and its atoms, so that both codes treat spin and occupations alike. The values are free energies. VASP had its PBE-made files, a cubic box of 11 Å and the stated cutoff. Its error is against PySCF with all electrons, and includes those of its frozen cores, its overlapping spheres, its cutoff and its box, and that of PySCF's basis. The box's reached 3.5% in tests with Cs, at 3 eV. VASP's error is given as a percentage only where the all-electron repulsion is over 3 eV. A null is a run that didn't converge or finish, as VASP's may not where its spheres overlap far.", "values": [{"distance_Å": 1.1, "all_electrons_eV": 140.4, "VASP_eV": {"Br and Au at 400 eV": 107.1, "Br_GW and Au_sv_GW at 900 eV": 113.7}, "error_in_%": {"Br and Au at 400 eV": -23.7, "Br_GW and Au_sv_GW at 900 eV": -19.0}}, {"distance_Å": 1.2, "all_electrons_eV": 87.85, "VASP_eV": {"Br and Au at 400 eV": 74.19, "Br_GW and Au_sv_GW at 900 eV": 75.59}, "error_in_%": {"Br and Au at 400 eV": -15.5, "Br_GW and Au_sv_GW at 900 eV": -13.9}}, {"distance_Å": 1.3, "all_electrons_eV": 55.03, "VASP_eV": {"Br and Au at 400 eV": 50.19, "Br_GW and Au_sv_GW at 900 eV": 49.86}, "error_in_%": {"Br and Au at 400 eV": -8.8, "Br_GW and Au_sv_GW at 900 eV": -9.4}}, {"distance_Å": 1.4, "all_electrons_eV": 34.12, "VASP_eV": {"Br and Au at 400 eV": 32.68, "Br_GW and Au_sv_GW at 900 eV": 32.19}, "error_in_%": {"Br and Au at 400 eV": -4.2, "Br_GW and Au_sv_GW at 900 eV": -5.6}}, {"distance_Å": 1.5, "all_electrons_eV": 20.6, "VASP_eV": {"Br and Au at 400 eV": 20.25, "Br_GW and Au_sv_GW at 900 eV": 20.0}, "error_in_%": {"Br and Au at 400 eV": -1.7, "Br_GW and Au_sv_GW at 900 eV": -2.9}}, {"distance_Å": 1.6, "all_electrons_eV": 11.81, "VASP_eV": {"Br and Au at 400 eV": 11.74, "Br_GW and Au_sv_GW at 900 eV": 11.67}, "error_in_%": {"Br and Au at 400 eV": -0.6, "Br_GW and Au_sv_GW at 900 eV": -1.1}}, {"distance_Å": 1.8, "all_electrons_eV": 2.463, "VASP_eV": {"Br and Au at 400 eV": 2.483, "Br_GW and Au_sv_GW at 900 eV": 2.472}}, {"distance_Å": 2.0, "all_electrons_eV": -1.203, "VASP_eV": {"Br and Au at 400 eV": -1.176, "Br_GW and Au_sv_GW at 900 eV": -1.193}}, {"distance_Å": 2.2, "all_electrons_eV": -2.376, "VASP_eV": {"Br and Au at 400 eV": -2.352, "Br_GW and Au_sv_GW at 900 eV": -2.36}}, {"distance_Å": 2.4, "all_electrons_eV": -2.492, "VASP_eV": {"Br and Au at 400 eV": -2.466, "Br_GW and Au_sv_GW at 900 eV": -2.472}}]}, "notes_on_the_results": {"doubts": ["At 0.6, 0.7 Å a coupled-cluster amplitude is over 0.25, so one determinant describes the pair poorly, and MP2 and CCSD(T) are less sure there."]}, "run_times": ["a free atom's levels in PySCF, in r²SCAN and then Hartree–Fock, to choose its frozen core, 2 runs (1 atoms): 5 to 28 s each on 16 vCPUs (AMD EPYC).", "all-electron runs of a free atom in PySCF: a search of its configurations in r²SCAN, and then LDA, PBE0, ωB97M-V, Hartree–Fock, MP2 and CCSD(T), 2 runs (1 atoms): 47 to 216 s each on 16 vCPUs (AMD EPYC).", "all-electron runs of the pair at each distance in PySCF: a search of its configurations in r²SCAN, and then LDA, PBE0, ωB97M-V, Hartree–Fock, MP2 and CCSD(T) (2 atoms): 4,268 s on 32 vCPUs (AMD EPYC).", "a search of the pair's configurations, in all-electron Hartree–Fock in PySCF (2 atoms): 791 s on 32 vCPUs (AMD EPYC).", "all-electron runs of a free atom in PySCF, from each high-spin filling of its s and d orbitals: r²SCAN, LDA, PBE0, ωB97M-V, Hartree–Fock, MP2 and CCSD(T) (1 atoms): 109 s on 16 vCPUs (AMD EPYC).", "all-electron r²SCAN single points without spin in PySCF, of the pair and its atoms (2 atoms): 194 s on 16 vCPUs (Intel Xeon)."]}